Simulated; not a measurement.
{"formula": "Li4RuPdGa2", "space_group": "P-4m2", "property": "plasma frequency and Fermi velocity", "method": {"name": "r²SCAN", "program": "The DFT code and BoltzTraP2 26.3.1", "known_error": "In our tests on 28 metals, its plasma frequencies missed the measured ones by 13% in the median and were mostly too high, most of all in the magnets Fe and FeSn, at 1.7 and 2.6 times the measured."}, "notes": ["BoltzTraP2 interpolated the bands from 189 irreducible k-points. The sums over the Fermi surface are at 300 K, without spin–orbit coupling. The plasma frequency is Drude's, unscreened. All electrons are taken to have one mean free path λ, which isn't calculated. Correlations that make electrons heavier are left out."], "values": {"plasma_frequency_eV": 4.97, "rms_fermi_velocity_1e5_m_per_s": 6.46, "resistivity_times_mean_free_path_1e-16_ohm_m2": 13.4, "lowest_plasma_frequency_eV": 4.54, "highest_plasma_frequency_eV": 5.17, "resistivity_times_mean_free_path_along_best_axis_1e-16_ohm_m2": 12.1, "resistivity_times_mean_free_path_along_worst_axis_1e-16_ohm_m2": 16.9}, "structure": {"cell": {"a": 4.225, "c": 6.045}, "sites": [["Li", "1a", 0, 0, 0], ["Li", "1c", 0.5, 0.5, 0.5], ["Li", "2g", 0, 0.5, 0.2562], ["Ru", "1b", 0.5, 0.5, 0], ["Pd", "1d", 0, 0, 0.5], ["Ga", "2g", 0, 0.5, 0.7692]], "relaxed_in": "r²SCAN", "starting_structure": "a calculated one from the Open Quantum Materials Database"}, "ground_state": {"method": "r²SCAN", "program": "dft", "energy_above_hull_meV_per_atom": 6, "magnetic_order": "none"}, "notes_on_the_results": {"notes": ["The plasma frequency is 5.17 eV in the ab plane and 4.54 along c, with a root mean square of 4.97. On their own k-mesh, these sums have 0.31 states per eV and atom at the Fermi level.", "The resistivity times λ is 12.1 × 10⁻¹⁶ Ω m² in the ab plane and 16.9 along c, with a harmonic mean of 13.4."]}, "run_times": {"this_property": ["r²SCAN single point with band energies, 2 runs (8 atoms, 392 k-points): 26 s (bands at 75 k-points) and 29 s (bands at 189 k-points) on 4 vCPUs (Intel Xeon).", "r²SCAN single point with band energies (8 atoms, 392 k-points, bands at 320 k-points): 11 s on 16 vCPUs (Intel Xeon).", "BoltzTraP2, band interpolation and Boltzmann transport, 2 runs (8 atoms, 6 bands): 8 s (75 irreducible k-points) and 8 s (189 irreducible k-points) on 4 vCPUs (Intel Xeon).", "Together these used 7.7 vCPU-minutes."]}}